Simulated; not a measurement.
{"film": "amorphous In–Ga–Zn oxide (In:Ga:Zn = 2:1:1)", "defect": "one added H", "method": "Plane-wave PAW DFT in VASP 6.6.1, with the potentials In_d, Ga_d_GW, Zn, O and H, at 450 eV, in a periodic amorphous cell of about 72 metal atoms, made self-consistent at the one k-point (¼, ¼, ¼). Each run begins with a rough one in PBEsol, which in a charged cell gives a BRMIX warning, as it starts from neutral atoms. Every run is a single point at a structure that r²SCAN relaxed in our DFT code, in a cell that a learned potential had quenched. A defect's structure is a minimum from a search about one site. It needn't be the lowest there, nor its charge the stable one. The cell has one defect for about 100 O, and a uniform background cancels any charge. Its O are matched to the perfect film's by the least movement, which also names any vacant site, and a distance from the defect is from the nearest of that site and its H. r²SCAN and LAK are meta-GGAs, and HSE06 is a screened hybrid. A quadrupole coupling, as NMR sees it, is C_Q = eQV_zz/h, where V_zz is the largest principal value in size of the electric field gradient at the nucleus, with the atoms at rest and no spin. η is that tensor's asymmetry, from 0 to 1, and near 1 the sign of C_Q means little. Q is 2.85783 for ²H, −25.58 for ¹⁷O, 772 for ¹¹⁵In, 107 for ⁷¹Ga and 122 for ⁶⁷Zn, in mb (Pyykkö, Mol. Phys. 116, 1328, 2018), the last good to 8%. The cores are frozen, so their polarisation is left out. The atoms described are any H, any hydroxyl's O, the nearest metal to any H on metal and, where electrons are trapped, the nearby metal or pair of metals whose spheres gain most s electrons in r²SCAN. Beside an H, those must also match the metals that hold the electrons in our DFT code. If that leaves no O or no metal, the most changed one is added, which is that within 4 Å whose 1s level the defect moves most, up or down. In, Ga and Zn count as bonded to O within 2.65, 2.35 and 2.5 Å, and to H within 2.45, 2.2 and 2.25, and H to O within 1.3.", "film's_making": "The film is modelled by 8 cubic, periodic and stoichiometric cells of 171 atoms, with no surface and no hydrogen of their own. A learned potential cooled each from a melt, at 10 K/ps from 1,900 to 700 K, at no pressure. r²SCAN relaxed the cells to zero pressure, though a cube keeps a shear stress of about 1 GPa, and aged them: it put a vacancy (neutral, and +2) or a proton at each O, or a hydride beside each metal atom, relaxed, undid that and relaxed again, and kept any form that was over 0.04 eV lower with no O–O or metal–metal bond. A wider search can still find lower ones. A sputtered or ALD film isn't made so, and its structure may differ.", "known_errors": "Against PySCF's r²SCAN with all electrons in 11 small molecules, the gradients at In, Ga and Zn were on average 10 to 12% too small with the usual potentials, and 2 to 4% with semicore ones, which free the next s and p shells. With either they were about 4% too small at O, and 3% too large at H. In four cells of amorphous InGaZnO₄, semicore potentials raised In's by 10%, Ga's by 9% and Zn's by 4%. No value here is corrected for that. In five defects' cells with the usual potentials, a cutoff of 600 eV or four k-points moved an element's in r²SCAN by under 1% on average. No larger cell was tried, and no second code has repeated a film.", "lab_check": "Against seven measured couplings of Zn, Ga and O in crystalline oxides and hydroxides, r²SCAN's median miss was 20%, which misses our bar of 15%, LAK's 20% and HSE06's 18%. r²SCAN's were 20 to 26% too small at three Ga, 43% at the one Zn, and up to 17% too large at three O. With semicore potentials, which we tried afterwards, its median miss was 18%. We found none at In or H, or in a film.", "series": "Quadrupole couplings: added H atoms in amorphous In–Ga–Zn oxide (In:Ga:Zn = 2:1:1)", "cell": {"name": "cell 5, site 92", "atoms_with_no_defect": "In36 Ga18 Zn18 O99", "side_Å": 13.19, "film's_density_g/cm³": 6.1}, "charge": "−1", "hydrogen_is": "a hydroxyl", "atoms_within_4_Å_of_the_defect_or_described_below,_by_their_numbers_in_this_cell,_xyz_in_Å": "H 171: 0.00 0.00 0.00; O 119: -0.57 0.59 0.65; O 92: 0.65 -0.94 -0.89; Ga 41: -2.27 0.67 -0.42; O 110: 1.81 -1.00 1.65; In 12: 0.58 -2.53 0.60; O 89: 1.40 2.13 -0.80; In 9: 0.27 -0.01 2.70; In 31: 1.69 0.60 -2.09; In 30: 0.27 2.60 0.90; O 82: -1.77 0.13 -2.21; O 100: -0.72 -1.85 2.19; In 8: -0.45 -1.76 -2.43; O 72: -3.03 -0.84 0.26; O 121: -1.23 -3.12 -0.95; O 165: -0.18 2.12 2.91; In 32: -2.75 -1.26 2.28; Ga 45: 3.50 -0.46 1.42; O 81: 1.11 -0.67 -3.65; O 169: 3.43 -0.50 -1.80; Zn 65: -2.70 2.97 -0.58", "about_this_form": ["Its H is bonded as at charge +1, and metals nearby trap the two further electrons. Except in Ga-rich films with no In, such forms nearly always lie over their site's form at +1 in HSE06, even with the Fermi level at the conduction edge."], "nuclei": [{"nucleus": "²H of atom 171", "is": "a hydroxyl's H", "neighbours_(and_how_many_O_each_metal_has)": "nearest O at 1.043 and 1.45 Å; its O has Ga at 2.02 Å (3 O), In at 2.19 Å (5 O), In at 2.29 Å (7 O)", "C_Q_MHz": {"r²SCAN": 0.114, "LAK": 0.107, "HSE06": 0.113}, "η": {"r²SCAN": 0.05, "LAK": 0.06, "HSE06": 0.05}}, {"nucleus": "¹⁷O of atom 119", "is": "a hydroxyl's O", "neighbours_(and_how_many_O_each_metal_has)": "Ga at 2.02 Å (3 O), In at 2.19 Å (5 O), In at 2.29 Å (7 O); H at 1.043 Å", "from_the_defect_Å": 1.04, "in_the_perfect_film": "Ga at 1.79 Å (4 O), Zn at 1.91 Å (4 O), In at 2.15 Å (5 O)", "moved_from_there_Å": 1.58, "in_the_perfect_film_in_r²SCAN": {"C_Q_MHz": 4.4, "η": 0.46}, "C_Q_MHz": {"r²SCAN": 3.18, "LAK": 3.24, "HSE06": 3.15}, "η": {"r²SCAN": 0.58, "LAK": 0.74, "HSE06": 0.6}}, {"nucleus": "⁷¹Ga of atom 41", "is": "a metal with a share of the trapped electrons", "neighbours": "O at 1.82, 1.94 and 2.02 Å; nearest metal Zn at 2.34 Å", "from_the_defect_Å": 2.41, "in_the_perfect_film": "O at 1.79, 1.81, 1.84 and 1.90 Å; nearest metal In at 3.11 Å", "moved_from_there_Å": 0.86, "s_electrons_gained_in_r²SCAN": 0.13, "in_the_perfect_film_in_r²SCAN": {"C_Q_MHz": 16.4, "η": 0.42}, "C_Q_MHz": {"r²SCAN": -34.7, "LAK": -35.8, "HSE06": -36.4}, "η": {"r²SCAN": 0.46, "LAK": 0.45, "HSE06": 0.45}}, {"nucleus": "⁶⁷Zn of atom 65", "is": "a metal with a share of the trapped electrons", "neighbours": "O at 1.92, 2.00 and 2.18 Å; nearest metal Ga at 2.34 Å", "from_the_defect_Å": 4.05, "in_the_perfect_film": "O at 1.91, 1.91, 1.95 and 2.13 Å; nearest metal Ga at 2.94 Å", "moved_from_there_Å": 0.36, "s_electrons_gained_in_r²SCAN": 0.09, "in_the_perfect_film_in_r²SCAN": {"C_Q_MHz": 28.1, "η": 0.4}, "C_Q_MHz": {"r²SCAN": -25.5, "LAK": -26.1, "HSE06": -27.3}, "η": {"r²SCAN": 0.97, "LAK": 0.96, "HSE06": 0.95}}], "other_atoms_within_4_Å": {"columns": "the atom (and its neighbours), its distance from the defect in Å, C_Q in MHz in the perfect film in r²SCAN, the same here in r²SCAN, LAK and HSE06, and η here in r²SCAN", "rows": ["O 92 (In3, was In3Ga) 1.45 1.50 3.47 3.20 3.69 0.55", "O 110 (In2Ga) 2.65 5.09 5.12 4.74 5.39 0.73", "In 12 (6 O) 2.66 280 274 271 287 0.58", "O 89 (In3) 2.67 4.74 4.59 4.17 4.88 0.61", "In 9 (7 O, was 6 O) 2.71 -185 -144 -143 -151 0.61", "In 31 (5 O) 2.75 -285 253 250 265 0.94", "In 30 (5 O) 2.76 170 97 98 103 0.90", "O 82 (InGa2) 2.84 4.32 3.45 3.14 3.62 0.52", "O 100 (In4) 2.96 1.84 2.11 1.91 2.28 0.79", "In 8 (6 O, was 5 O) 3.03 -205 -319 -317 -336 0.63", "O 72 (In2Ga) 3.15 4.37 4.78 4.41 5.02 0.37", "O 121 (In4) 3.49 1.78 1.85 -1.73 1.98 0.99", "O 165 (In3Zn, was In2Zn) 3.61 4.52 3.74 3.57 3.87 0.34", "In 32 (5 O) 3.79 294 251 248 261 0.34", "Ga 45 (4 O) 3.81 -18.3 -20.8 -21.0 -21.7 0.56", "O 81 (In4) 3.87 2.17 2.63 2.51 2.74 0.41", "O 169 (In2Ga) 3.90 4.66 4.41 4.08 4.63 0.67"]}, "run_times": ["r²SCAN ground state, with core levels and field gradients, in VASP, 2 runs (171 to 172 atoms): 691 to 950 s each on 16 vCPUs (AMD EPYC, Intel Xeon).", "LAK ground state, with core levels and field gradients, in VASP (172 atoms): 1,103 s on 16 vCPUs (AMD EPYC).", "HSE06 ground state, with core levels and field gradients, in VASP (172 atoms): 3,499 s on 16 vCPUs (AMD EPYC)."]}